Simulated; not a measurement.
{"material": "amorphous Zr₀.₉Y₀.₁O₁.₉₅ on Si", "family": "amorphous insulators on silicon, germanium and other cubic channels", "design": {"channel": "Si", "host": "Zr", "guest": "Y", "share": 0.1, "nitrogen": 0}, "what": "one cell of amorphous Zr₀.₉Y₀.₁O₁.₉₅", "formula": "Y4Zr31O68", "method": "Quenched from the melt with the learned potential PET-MAD, which also gave the vibrations, and relaxed with its cell in r²SCAN (our DFT code). The gap with vibrations is from one snapshot, so its difference from the gap at rest is noisy. A gap is at Γ. It passes over one filled level for every 20 anions, and up to as many empty ones that are spread over fewer than ten atoms. The optical permittivity is from r²SCAN in VASP.", "check_against_measurements": {"summary": "This method failed its check, against internal photoemission from one group on 12 channels and photoemission from seven groups on silicon. Between channels, a change in the insulator's conduction edge over the channel's valence edge was 0.68 eV off (root mean square), where 0.5 was allowed and predicting no change gives 0.70. A change of insulator was 0.69 eV off for electrons, against 0.64, and 0.87 for holes, against 0.92. Without silica, both were about twice as far off as predicting no change. Against internal photoemission, the conduction edges of insulators other than silica lay 0.5 eV too low on silicon, on average, and 0.5 eV too high on germanium. Barriers for holes were 0.7 eV too high on average, and Al₂O₃'s and HfO₂'s on silicon 0.9 to 2.3 eV too high. Nine of the alloy channels weren't compared, SiGe among them. The channel's gap, which the barrier for electrons subtracts, is unchecked, as are the density, the permittivity and the bonds.", "properties": {}}, "caveats": ["By our own rule, a cell is partly crystallised if its cations' strongest Bragg peak is over half a perfect crystal's. Glassy ones have 0.15 to 0.4 of it, and some lie between.", "The hybrid's gaps of these glasses can miss those of real films by about 2 eV either way. Silica's is 9.9 eV against a measured 8.9 (Afanas'ev and Stesmans, 2000)."], "quench_ps": 13.8, "partly_crystallised": false, "density_g_cm3": 5.055, "optical_permittivity_zz": 4.214, "gap_ev": {"r2scan": 4.311, "hse06": 5.384, "dielectric_dependent_pbe0": 6.031, "dielectric_dependent_pbe0_with_vibrations": 5.844}, "cations": {"Y": {"anions_around": 7.75, "median_bond_angstrom": 2.336}, "Zr": {"anions_around": 6.323, "median_bond_angstrom": 2.128}}, "largest_force_left_ev_angstrom": 0.034, "structure_from_learned_potential": {"lattice_angstrom": [[11.207, 0.0, 0.0], [0.0, 11.207, 0.0], [0.0, 0.0, 11.207]], "sites_fractional": [["O", 0.5027, 0.2003, 0.6281], ["O", 0.1635, 0.1987, 0.7698], ["O", 0.025, 0.3957, 0.6432], ["O", 0.8943, 0.7655, 0.9608], ["Zr", 0.455, 0.9729, 0.2472], ["Zr", 0.2608, 0.0542, 0.8423], ["O", 0.443, 0.3786, 0.7558], ["Zr", 0.4093, 0.3587, 0.5702], ["O", 0.4741, 0.1325, 0.1464], ["O", 0.0238, 0.5, 0.9302], ["Zr", 0.8749, 0.586, 0.9435], ["O", 0.9107, 0.0819, 0.9014], ["Zr", 0.5197, 0.2131, 0.8122], ["O", 0.7648, 0.8679, 0.784], ["O", 0.7014, 0.4967, 0.5804], ["Zr", 0.5889, 0.5184, 0.738], ["Zr", 0.7752, 0.2079, 0.9023], ["Zr", 0.9389, 0.7888, 0.1515], ["O", 0.1712, 0.1194, 0.0084], ["Zr", 0.9233, 0.094, 0.1252], ["O", 0.6264, 0.044, 0.2965], ["Zr", 0.6728, 0.4266, 0.4181], ["O", 0.2633, 0.9956, 0.6581], ["Y", 0.0597, 0.2921, 0.9095], ["O", 0.2663, 0.2805, 0.2689], ["O", 0.8488, 0.9434, 0.2185], ["O", 0.0665, 0.2902, 0.4219], ["O", 0.7975, 0.7678, 0.4885], ["O", 0.2193, 0.4786, 0.7627], ["O", 0.6541, 0.3706, 0.2201], ["Zr", 0.5062, 0.7115, 0.5185], ["O", 0.4663, 0.5425, 0.6026], ["O", 0.9528, 0.8445, 0.6801], ["Zr", 0.7475, 0.9172, 0.3633], ["O", 0.931, 0.5988, 0.5984], ["O", 0.1239, 0.7533, 0.1198], ["O", 0.2335, 0.5711, 0.2442], ["O", 0.6214, 0.2724, 0.9897], ["O", 0.1653, 0.8961, 0.4369], ["O", 0.2401, 0.4238, 0.5263], ["Zr", 0.5759, 0.4467, 0.0604], ["Zr", 0.805, 0.7291, 0.665], ["Zr", 0.6097, 0.705, 0.2477], ["Y", 0.2002, 0.1004, 0.3741], ["O", 0.0118, 0.7603, 0.3196], ["O", 0.3458, 0.7107, 0.4488], ["O", 0.3146, 0.8323, 0.2158], ["Zr", 0.6458, 0.184, 0.1773], ["O", 0.7482, 0.0973, 0.0652], ["Zr", 0.5885, 0.9096, 0.7734], ["Zr", 0.1741, 0.419, 0.3391], ["O", 0.5204, 0.8054, 0.8832], ["O", 0.4179, 0.3736, 0.0682], ["O", 0.0093, 0.9408, 0.0578], ["O", 0.5902, 0.5946, 0.3929], ["O", 0.2786, 0.0517, 0.199], ["O", 0.0283, 0.0993, 0.2741], ["O", 0.8237, 0.2127, 0.2625], ["Zr", 0.9162, 0.1727, 0.4175], ["Zr", 0.1322, 0.5562, 0.0897], ["O", 0.8924, 0.3043, 0.8035], ["O", 0.6194, 0.7057, 0.6751], ["O", 0.2036, 0.3745, 0.0148], ["Y", 0.4173, 0.7398, 0.0231], ["O", 0.5719, 0.8284, 0.3787], ["O", 0.0946, 0.5786, 0.4334], ["O", 0.2938, 0.2035, 0.5338], ["O", 0.1102, 0.9433, 0.8126], ["Zr", 0.1922, 0.9318, 0.0945], ["Zr", 0.916, 0.6419, 0.4139], ["O", 0.7836, 0.7319, 0.2546], ["O", 0.39, 0.0203, 0.4075], ["O", 0.7876, 0.5733, 0.7822], ["O", 0.9157, 0.2639, 0.0447], ["O", 0.054, 0.1003, 0.5436], ["O", 0.5413, 0.843, 0.1479], ["Zr", 0.8412, 0.4058, 0.6617], ["O", 0.443, 0.0402, 0.783], ["O", 0.8334, 0.4992, 0.3492], ["Zr", 0.3103, 0.2234, 0.0995], ["O", 0.7571, 0.4869, 0.0294], ["Zr", 0.2089, 0.7402, 0.3379], ["O", 0.3052, 0.9125, 0.9666], ["O", 0.3649, 0.2087, 0.9111], ["O", 0.2782, 0.6016, 0.982], ["O", 0.5171, 0.3475, 0.4349], ["O", 0.5108, 0.5357, 0.9049], ["Zr", 0.4156, 0.0487, 0.5818], ["Zr", 0.3295, 0.4489, 0.899], ["Zr", 0.1302, 0.553, 0.6208], ["Zr", 0.1177, 0.8941, 0.6147], ["O", 0.9448, 0.6029, 0.1232], ["Y", 0.8674, 0.4072, 0.178], ["O", 0.6629, 0.0943, 0.8169], ["O", 0.5225, 0.6028, 0.1343], ["O", 0.0598, 0.4215, 0.2031], ["O", 0.6739, 0.3502, 0.7662], ["O", 0.8243, 0.0292, 0.4677], ["Zr", 0.9391, 0.9151, 0.8568], ["O", 0.5148, 0.8956, 0.6028], ["Zr", 0.1315, 0.2536, 0.602], ["O", 0.8126, 0.3047, 0.5094], ["O", 0.1653, 0.7256, 0.6377]]}, "structure_after_r2scan": {"lattice_angstrom": [[11.467, -0.042, -0.043], [-0.042, 10.812, 0.089], [-0.043, 0.089, 11.32]], "sites_fractional": [["O", 0.4993, 0.2003, 0.6303], ["O", 0.1672, 0.1937, 0.771], ["O", 0.0212, 0.3753, 0.6642], ["O", 0.8855, 0.7644, 0.9535], ["Zr", 0.4456, 0.9727, 0.2497], ["Zr", 0.266, 0.0514, 0.8451], ["O", 0.4462, 0.3819, 0.7565], ["Zr", 0.4088, 0.3614, 0.5724], ["O", 0.4723, 0.1315, 0.1463], ["O", 0.0391, 0.5208, 0.9236], ["Zr", 0.8763, 0.5734, 0.9349], ["O", 0.9083, 0.1048, 0.8554], ["Zr", 0.5208, 0.2106, 0.8151], ["O", 0.7709, 0.8788, 0.7684], ["O", 0.7024, 0.5003, 0.5794], ["Zr", 0.5908, 0.5223, 0.7391], ["Zr", 0.7774, 0.2188, 0.9036], ["Zr", 0.9314, 0.7867, 0.139], ["O", 0.1808, 0.1099, 0.0055], ["Zr", 0.9287, 0.1025, 0.1399], ["O", 0.6251, 0.0433, 0.2924], ["Zr", 0.6733, 0.4219, 0.4216], ["O", 0.2658, 0.9882, 0.664], ["Y", 0.0599, 0.3083, 0.8899], ["O", 0.2613, 0.2815, 0.2697], ["O", 0.8501, 0.945, 0.2188], ["O", 0.0653, 0.2928, 0.4307], ["O", 0.807, 0.7657, 0.4813], ["O", 0.2149, 0.4594, 0.7692], ["O", 0.652, 0.3647, 0.2186], ["Zr", 0.5104, 0.716, 0.5174], ["O", 0.4716, 0.546, 0.6037], ["O", 0.9589, 0.834, 0.6853], ["Zr", 0.7485, 0.9175, 0.3592], ["O", 0.9314, 0.5875, 0.5994], ["O", 0.1101, 0.7514, 0.0913], ["O", 0.2285, 0.5753, 0.2459], ["O", 0.6131, 0.268, 0.985], ["O", 0.1597, 0.8903, 0.4469], ["O", 0.2383, 0.4256, 0.5333], ["Zr", 0.5763, 0.4454, 0.0572], ["Zr", 0.8072, 0.732, 0.6596], ["Zr", 0.6079, 0.7018, 0.2476], ["Y", 0.2002, 0.0959, 0.3748], ["O", 0.0133, 0.7528, 0.3022], ["O", 0.3518, 0.7138, 0.4511], ["O", 0.2961, 0.8303, 0.2191], ["Zr", 0.6444, 0.1787, 0.1705], ["O", 0.7597, 0.1061, 0.0607], ["Zr", 0.5965, 0.9116, 0.7705], ["Zr", 0.1713, 0.4208, 0.3401], ["O", 0.5435, 0.8073, 0.8913], ["O", 0.4166, 0.3745, 0.0676], ["O", 0.0005, 0.9534, 0.0506], ["O", 0.5908, 0.5906, 0.3922], ["O", 0.2749, 0.0515, 0.2], ["O", 0.0295, 0.1002, 0.2851], ["O", 0.8277, 0.2132, 0.2671], ["Zr", 0.9172, 0.1747, 0.4249], ["Zr", 0.1307, 0.5583, 0.0842], ["O", 0.8788, 0.3658, 0.8393], ["O", 0.6233, 0.7124, 0.6724], ["O", 0.2, 0.3686, 0.0154], ["Y", 0.4244, 0.7358, 0.0144], ["O", 0.5784, 0.8288, 0.3791], ["O", 0.0971, 0.5836, 0.4419], ["O", 0.2937, 0.2005, 0.5325], ["O", 0.1088, 0.9422, 0.8158], ["Zr", 0.1888, 0.927, 0.0875], ["Zr", 0.9224, 0.6401, 0.4107], ["O", 0.7774, 0.7307, 0.2434], ["O", 0.3867, 0.0159, 0.4099], ["O", 0.782, 0.5813, 0.7779], ["O", 0.9305, 0.2665, 0.044], ["O", 0.0545, 0.091, 0.5485], ["O", 0.5249, 0.8414, 0.1532], ["Zr", 0.8394, 0.4127, 0.6652], ["O", 0.4447, 0.0353, 0.7851], ["O", 0.8325, 0.4975, 0.3504], ["Zr", 0.3065, 0.2234, 0.1009], ["O", 0.7541, 0.4798, 0.0266], ["Zr", 0.2107, 0.737, 0.351], ["O", 0.3066, 0.9036, 0.9673], ["O", 0.3651, 0.2126, 0.9098], ["O", 0.2821, 0.5978, 0.9833], ["O", 0.5167, 0.3489, 0.4412], ["O", 0.5113, 0.5401, 0.9039], ["Zr", 0.4116, 0.0468, 0.5836], ["Zr", 0.3321, 0.442, 0.9013], ["Zr", 0.1264, 0.5446, 0.6301], ["Zr", 0.1185, 0.8911, 0.624], ["O", 0.9376, 0.5952, 0.1125], ["Y", 0.8664, 0.4086, 0.1791], ["O", 0.6631, 0.0953, 0.8205], ["O", 0.5225, 0.5996, 0.134], ["O", 0.0565, 0.425, 0.2087], ["O", 0.6745, 0.3471, 0.763], ["O", 0.8221, 0.0277, 0.4689], ["Zr", 0.9378, 0.9241, 0.852], ["O", 0.5152, 0.8972, 0.6015], ["Zr", 0.1354, 0.2454, 0.6046], ["O", 0.8138, 0.3029, 0.516], ["O", 0.1703, 0.7171, 0.6496]]}, "run_times": ["r²SCAN and HSE06 on the channel's crystal in our DFT code (8 atoms): 26 s on 16 vCPUs (Intel Xeon).", "melt, quench and vibrations of the glass with PET-MAD, 6 runs (103 atoms): 875 to 2,463 s each on 4 vCPUs (AMD EPYC, Intel Xeon).", "r²SCAN relaxation of the glass in our DFT code, 6 runs (103 atoms): 186 to 377 s each on 16 vCPUs (AMD EPYC).", "levels of the glass in our DFT code, once with HSE06 and twice with dielectric-dependent PBE0, 6 runs (103 atoms): 260 to 349 s each on 16 vCPUs (AMD EPYC, Intel Xeon).", "melt and quench of the insulator on the channel with PET-MAD, 10 runs (216 atoms): 528 to 1,448 s each on 16 vCPUs (AMD EPYC, Intel Xeon).", "r²SCAN relaxation of the stack in our DFT code, 10 runs (216 atoms): 92 to 184 s each on 16 vCPUs (AMD EPYC, Intel Xeon)."]}